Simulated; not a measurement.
{"formula": "CrN", "space_group": "P-6m2", "property": "altermagnetism and spin splitting", "method": {"name": "r²SCAN", "program": "dft", "known_error": "Its classing of a given order agreed with a second analysis for all 137 antiferromagnets in our tests, so it is as sure as the calculated order and structure."}, "notes": ["The remaining notes are on the crystal's structure and ground state.", "r²SCAN can give a metal moments that are too large, or that the real one lacks, and can choose the wrong order."], "caution": "The crystal's structure or ground state is in some doubt; see the notes after the results.", "values": {"is_altermagnet": false, "largest_spin_moment_within_a_sphere_μB": 1.79}, "measured": ["Measured on CrN (orthorhombic antiferromagnetic, Pnma): ordered moment 2.36 μB (for Cr, neutron diffraction).", "Measured on CrN (phase not stated): ordered moment 2.4 μB (for Cr, 77 K).", "Measured on CrN (orthorhombic, Pnma): ordered moment 2.4 μB (for Cr)."], "structure": {"cell": {"a": 2.745, "c": 2.6}, "sites": [["Cr", "1a", 0, 0, 0], ["N", "1d", "1/3", "2/3", 0.5]], "relaxed_in": "r²SCAN", "starting_structure": "a calculated one from the Alexandria database"}, "ground_state": {"method": "r²SCAN", "program": "dft", "energy_above_hull_meV_per_atom": 333, "magnetic_order": "antiferromagnetic"}, "notes_on_the_results": {"notes": ["In the calculated order, spins are opposed in all of the Cr–Cr pairs at 2.60 Å and in 2/3 at 2.75 Å. The real crystal's pattern can be another.", "It isn't an altermagnet, since a translation takes one spin's atoms to the other's, which makes the two spins' bands the same at every k-point. None of the orders that were searched is one.", "The remaining notes are on the crystal's structure and ground state.", "The crystal lies 333 meV per atom above another structure of this formula, a measured one (COD 9016422) in space group Fm-3m.", "In its magnetic order, a distortion strains the crystal by up to 0.8% and shifts atoms by up to 0.05 Å, which is averaged out in the structure that is given."]}}